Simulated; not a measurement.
{"formula": "Al2O3", "space_group": "Pbcn", "property": "phonon spectrum", "method": {"name": "harmonic phonons by finite displacements in r²SCAN", "program": "The DFT code for the forces and phonopy 4.13 for the interpolation, with our own scripts for the force constants and sums", "known_error": "In our tests of r²SCAN on insulators without moments, the highest optical frequency at Γ, without any longitudinal shift, was typically 1.3% from the measured one (91 crystals) and the entropy at 298 K 1.2% (62), with nine in ten within about 6 and 4%, but one soft polar mode was 30% too low."}, "notes": ["The force constants are from frozen waves at 10 distinct wavevectors, on a superlattice that is at least 13 Å across.", "The LO–TO splitting is from Born charges and ε∞ found by perturbation theory with r²SCAN.", "The optical frequencies at Γ are without the shift of the longitudinal modes.", "The sums over the modes are given whether or not the crystal survives to each temperature, and leave out anharmonicity and thermal expansion.", "An instability between the calculated wavevectors could be missed, as could a weak one to a uniform strain.", "The Debye temperature is that of a Debye spectrum with the same mean frequency, and can lie far from the usual one, which rests on the sound waves.", "The dispersion's lines are in the reciprocal axes of the conventional cell, and run from Γ up to the wave that doubles the primitive cell. A point with * is interpolated, which is least sure for the lowest branches, and can make a real mode imaginary. At ζ = 0 the longitudinal modes have their shift for that direction.", "Wavevectors q are in the reciprocal axes of the conventional cell.", "The remaining notes are on the crystal's structure and ground state.", "The gap in r²SCAN is typically 20 to 30% too narrow, by our tests."], "structure": {"cell": {"a": 7.018, "b": 4.798, "c": 4.939}, "sites": [["Al", "8d", 0.1093, 0.2479, 0.031], ["O", "4c", 0, 0.9501, 0.25], ["O", "8d", 0.1541, 0.393, 0.3981]], "relaxed_in": "r²SCAN", "starting_structure": "a calculated one from the Materials Project"}, "values": {"has_imaginary_modes": false, "highest_frequency_cm-1": 901, "optical_frequencies_at_gamma_cm-1": [214, 255, 274, 292, 305, 313, 343, 346, 346, 360, 364, 367, 367, 371, 385, 399, 406, 408, 420, 420, 427, 434, 443, 444, 453, 460, 462, 467, 505, 520, 527, 530, 531, 533, 534, 542, 543, 553, 555, 560, 585, 608, 615, 626, 646, 661, 665, 670, 670, 693, 722, 732, 739, 766, 779, 809, 814], "highest_longitudinal_frequency_at_gamma_cm-1": 901, "frequencies_at_zone_boundary_cm-1": {"q = (1/2, 0, 0)": [140, 140, 158, 158, 234, 234, 306, 306, 321, 321, 333, 333, 355, 355, 365, 365, 391, 391, 400, 400, 404, 404, 415, 415, 444, 444, 470, 470, 492, 492, 501, 501, 502, 502, 531, 531, 552, 552, 563, 563, 585, 585, 598, 598, 603, 603, 619, 619, 677, 677, 696, 696, 723, 723, 727, 727, 813, 813, 830, 830], "q = (0, 0, 1/2)": [175, 175, 192, 192, 281, 281, 286, 286, 322, 322, 333, 333, 350, 350, 361, 361, 385, 385, 386, 386, 433, 433, 440, 440, 445, 445, 481, 481, 488, 488, 500, 500, 507, 507, 534, 534, 534, 534, 541, 541, 562, 562, 594, 594, 623, 623, 635, 635, 670, 670, 702, 702, 718, 718, 727, 727, 789, 789, 854, 854], "q = (0, 1/2, 0)": [191, 191, 216, 216, 272, 272, 275, 275, 295, 295, 323, 323, 335, 335, 381, 381, 382, 382, 400, 400, 410, 410, 434, 434, 445, 445, 469, 469, 479, 479, 489, 489, 509, 509, 520, 520, 524, 524, 533, 533, 569, 569, 581, 581, 602, 602, 641, 641, 662, 662, 670, 670, 738, 738, 766, 766, 814, 814, 849, 849], "q = (1/2, 0, 1/2)": [227, 227, 227, 227, 243, 243, 243, 243, 306, 306, 306, 306, 375, 375, 375, 375, 407, 407, 407, 407, 448, 448, 448, 448, 469, 469, 469, 469, 492, 492, 492, 492, 520, 520, 520, 520, 528, 528, 528, 528, 555, 555, 555, 555, 636, 636, 636, 636, 688, 688, 688, 688, 714, 714, 714, 714, 829, 829, 829, 829], "q = (1/2, 1/2, 0)": [239, 239, 243, 243, 245, 245, 249, 249, 295, 295, 311, 311, 347, 347, 362, 362, 402, 402, 410, 410, 423, 423, 430, 430, 450, 450, 456, 456, 469, 469, 484, 484, 513, 513, 514, 514, 538, 538, 545, 545, 562, 562, 583, 583, 606, 606, 621, 621, 657, 657, 672, 672, 729, 729, 801, 801, 813, 813, 828, 828], "q = (0, 1/2, 1/2)": [245, 245, 245, 245, 285, 285, 285, 285, 298, 298, 298, 298, 355, 355, 355, 355, 383, 383, 383, 383, 406, 406, 406, 406, 444, 444, 444, 444, 475, 475, 475, 475, 508, 508, 508, 508, 554, 554, 554, 554, 596, 596, 596, 596, 647, 647, 647, 647, 699, 699, 699, 699, 724, 724, 724, 724, 809, 809, 809, 809], "q = (1/2, 1/2, 1/2)": [253, 253, 253, 253, 277, 277, 277, 277, 303, 303, 303, 303, 356, 356, 356, 356, 389, 389, 389, 389, 404, 404, 404, 404, 466, 466, 466, 466, 477, 477, 477, 477, 499, 499, 499, 499, 539, 539, 539, 539, 596, 596, 596, 596, 637, 637, 637, 637, 697, 697, 697, 697, 734, 734, 734, 734, 809, 809, 809, 809]}, "dispersion_cm-1": {"(ζ, 0, 0)": {"ζ = 0": [0, 0, 0, 218, 255, 274, 292, 305, 313, 343, 345, 346, 364, 367, 367, 371, 385, 387, 399, 406, 408, 420, 427, 434, 443, 444, 453, 460, 462, 467, 500, 505, 520, 527, 530, 533, 534, 542, 543, 553, 555, 560, 585, 608, 615, 626, 646, 661, 665, 670, 670, 689, 722, 732, 739, 766, 779, 809, 814, 854], "ζ = 1/4*": [73, 80, 122, 195, 230, 271, 300, 320, 324, 327, 338, 343, 357, 359, 366, 368, 384, 389, 393, 395, 404, 407, 428, 435, 438, 446, 454, 467, 477, 480, 497, 514, 515, 519, 528, 530, 531, 548, 555, 564, 567, 577, 588, 592, 616, 617, 629, 643, 670, 674, 680, 704, 715, 729, 733, 744, 803, 811, 814, 848], "ζ = 1/2": [140, 140, 158, 158, 234, 234, 306, 306, 321, 321, 333, 333, 355, 355, 365, 365, 391, 391, 400, 400, 404, 404, 415, 415, 444, 444, 470, 470, 492, 492, 501, 501, 502, 502, 531, 531, 552, 552, 563, 563, 585, 585, 598, 598, 603, 603, 619, 619, 677, 677, 696, 696, 723, 723, 727, 727, 813, 813, 830, 830]}, "(0, ζ, 0)": {"ζ = 0": [0, 0, 0, 214, 255, 274, 292, 305, 313, 343, 345, 346, 360, 364, 367, 371, 377, 385, 399, 406, 408, 420, 420, 427, 434, 443, 444, 453, 460, 462, 492, 505, 520, 527, 530, 531, 533, 534, 543, 553, 555, 560, 585, 608, 615, 626, 646, 651, 665, 670, 670, 693, 722, 732, 737, 766, 779, 809, 814, 901], "ζ = 1/4*": [101, 115, 190, 239, 253, 263, 272, 286, 303, 315, 321, 332, 350, 358, 365, 376, 379, 394, 399, 402, 410, 417, 426, 431, 434, 451, 457, 467, 488, 491, 495, 499, 509, 510, 517, 518, 523, 527, 540, 548, 557, 568, 575, 582, 607, 623, 643, 648, 655, 661, 672, 699, 711, 745, 764, 768, 791, 813, 815, 887], "ζ = 1/2": [191, 191, 216, 216, 272, 272, 275, 275, 295, 295, 323, 323, 335, 335, 381, 381, 382, 382, 400, 400, 410, 410, 434, 434, 445, 445, 469, 469, 479, 479, 489, 489, 509, 509, 520, 520, 524, 524, 533, 533, 569, 569, 581, 581, 602, 602, 641, 641, 662, 662, 670, 670, 738, 738, 766, 766, 814, 814, 849, 849]}, "(0, 0, ζ)": {"ζ = 0": [0, 0, 0, 214, 256, 274, 292, 305, 313, 343, 345, 346, 360, 364, 367, 367, 371, 385, 399, 406, 420, 420, 427, 434, 443, 444, 453, 460, 462, 467, 480, 505, 520, 527, 530, 531, 533, 534, 542, 549, 553, 560, 585, 608, 615, 626, 646, 661, 665, 670, 670, 693, 722, 732, 739, 754, 766, 809, 814, 897], "ζ = 1/4*": [95, 102, 180, 235, 239, 265, 295, 309, 314, 316, 317, 341, 349, 355, 366, 371, 389, 392, 401, 404, 411, 417, 421, 440, 447, 449, 469, 472, 483, 484, 489, 504, 509, 527, 531, 532, 535, 536, 540, 541, 557, 576, 593, 597, 602, 619, 640, 651, 656, 686, 686, 694, 721, 725, 728, 748, 772, 806, 823, 884], "ζ = 1/2": [175, 175, 192, 192, 281, 281, 286, 286, 322, 322, 333, 333, 350, 350, 361, 361, 385, 385, 386, 386, 433, 433, 440, 440, 445, 445, 481, 481, 488, 488, 500, 500, 507, 507, 534, 534, 534, 534, 541, 541, 562, 562, 594, 594, 623, 623, 635, 635, 670, 670, 702, 702, 718, 718, 727, 727, 789, 789, 854, 854]}}, "density_of_states": {"bin_width_cm-1": 50, "percent_of_modes": [0, 0, 1, 2, 4, 7, 7, 11, 10, 11, 12, 7, 7, 6, 6, 2, 5, 1]}, "mean_frequency_cm-1": 494, "mean_frequency_by_element_cm-1": {"Al": 422, "O": 541}, "debye_temperature_of_the_mean_frequency_K": 947, "widest_gap_cm-1": 0, "zero_point_energy_meV_per_atom": 91.8, "vibrational_free_energy_meV_per_atom": {"50 K": 92, "100 K": 92, "200 K": 89, "298 K": 81, "600 K": 25, "1000 K": -100}, "vibrational_entropy_J_per_K_mol_atoms": {"50 K": 0.1, "100 K": 0.9, "200 K": 5.2, "298 K": 10.4, "600 K": 24.0, "1000 K": 35.8}, "isochoric_heat_capacity_J_per_K_mol_atoms": {"50 K": 0.3, "100 K": 2.7, "200 K": 10.5, "298 K": 15.9, "600 K": 22.0, "1000 K": 23.8}, "isochoric_specific_heat_at_298_K_J_per_g_K": 0.778, "mean_on_site_force_constant_N_per_m": {"Al": 323, "O": 301}, "rms_displacement_along_one_axis_at_298_K_Å": {"Al": 0.054, "O": 0.057}, "rms_displacement_along_one_axis_at_0_K_Å": {"Al": 0.042, "O": 0.047}, "rms_displacement_by_axis_at_298_K_Å": {"Al": {"a": 0.056, "b": 0.053, "c": 0.054}, "O": {"a": 0.058, "b": 0.055, "c": 0.058}}}, "measured": ["Measured on Al2O3 (α-Al2O3 (trigonal), R-3c): Debye temperature 1035 K (single crystal, 300 K, from elastic constants, from Hill average moduli, resonance).", "Measured on Al2O3 (corundum, R-3c): Debye temperature 1040 K (approximate value).", "Measured on Al2O3 (corundum, R-3c): Debye temperature 1034 K.", "Measured on Al2O3 (phase not stated): heat capacity 79.45 J/(mol K) (300 K).", "Measured on Al2O3 (phase not stated): heat capacity 16 J/(K·mol of atoms) (ceramic, approximate).", "Measured on Al2O3 (phase not stated): heat capacity 78 J/(mol K) (alumina).", "Measured on Al2O3 (corundum, R-3c): highest zone-centre phonon 751 cm⁻¹ (ceramic, Raman backscattering).", "Measured on Al2O3 (phase not stated): standard entropy 50.9 J/(mol K) (298 K).", "Measured on Al2O3 (hexagonal, R-3c): standard entropy 51 J/(mol K) (298.15 K).", "Measured on Al2O3 (corundum, R-3c): standard entropy 12.17 cal/(mol K), or 10.18 J/(K·mol of atoms) (298 K)."], "ground_state": {"method": "r²SCAN", "program": "dft", "energy_above_hull_meV_per_atom": 101, "magnetic_order": "none"}, "notes_on_the_results": {"notes": ["The zone's boundary is listed only where a wave doubles the cell. The softest mode there has 53% of its kinetic energy on Al and 47% on O, and moves the atoms mostly along c.", "The spectrum has no gap wider than 6 cm⁻¹.", "The remaining notes are on the crystal's structure and ground state.", "The crystal lies 101 meV per atom above another structure of this formula, a measured one (COD 2300448) in space group R-3c."]}, "run_times": {"this_property": ["r²SCAN single point, 17 runs (20 atoms, 64 k-points): 16 to 31 s each on 4 vCPUs (AMD EPYC), summing to 6.1 min.", "r²SCAN single point, 86 runs: from 9 s (40 atoms, 32 k-points) to 1.8 min (80 atoms, 16 k-points) on 16 vCPUs, summing to 24 min.", "r²SCAN DFPT permittivity and Born charges with their ground state (20 atoms, 72 k-points, further k-points of its own for the field's response): 12 s on 4 vCPUs (AMD EPYC 9R45).", "phonopy, phonon spectrum and thermal properties from given force constants (20 atoms): 5 s on 4 vCPUs (AMD EPYC).", "phonopy, phonon density of states from given force constants (20 atoms): 3 s on 4 vCPUs (AMD EPYC).", "phonopy, phonon dispersion from given force constants (20 atoms): 2 s on 4 vCPUs (AMD EPYC).", "Together these used 7.0 vCPU-hours."]}}